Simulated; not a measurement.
{"formula": "Tl8SI3Cl3", "space_group": "R-3m", "property": "electric field gradients and quadrupole couplings", "method": {"name": "r²SCAN+rVV10", "program": "dft", "known_error": "In our tests on 74 crystals, 83 quadrupole couplings of various elements lay typically 10% from the measured ones, and within 25% four times in five, though small ones can be far off."}, "notes": ["The gradients are for atoms at rest. Vzz is the tensor's principal value of largest size. A coupling is the size of eQVzz/h, for the isotope's tabulated quadrupole moment Q (Stone, IAEA, INDC(NDS)-0833, 2021). A site's number counts its element's sites in the structure's order.", "Spin–orbit coupling is left out, which can move the gradients at and beside Tl and I. In our tests it moved some heavy elements' by next to nothing, and Bi's in Bi₂Se₃ by over half.", "We haven't compared a gradient at Tl1 and Tl2 with measurement, so the known error doesn't cover it.", "The remaining notes are on the crystal's structure and ground state.", "Without spin–orbit coupling, the gap in r²SCAN+rVV10 of a halide of Tl or Pb is typically about 10% too narrow.", "With spin–orbit coupling a gap in r²SCAN+rVV10 is usually too narrow, so it needn't be nearer the real one than the gap without."], "values": {"sites": {"Tl1": {"Vzz_1e21_V_per_m2": -1.88, "asymmetry": 0.0}, "Tl2": {"Vzz_1e21_V_per_m2": -10.1, "asymmetry": 0.18}, "S": {"Vzz_1e21_V_per_m2": -0.81, "asymmetry": 0.0, "isotope": "33S", "quadrupole_coupling_size_MHz": 1.36, "highest_NQR_line_MHz": 0.681}, "I": {"Vzz_1e21_V_per_m2": 10.1, "asymmetry": 0.32, "isotope": "127I", "quadrupole_coupling_size_MHz": 168, "highest_NQR_line_MHz": 49.5}, "Cl": {"Vzz_1e21_V_per_m2": -1.9, "asymmetry": 0.76, "Vzz_axis": "at 84° to its shortest bond (to Tl)", "isotope": "35Cl", "quadrupole_coupling_size_MHz": 3.75, "highest_NQR_line_MHz": 2.05}}}, "structure": {"cell": {"a": 9.149, "c": 23.857}, "sites": [["Tl", "6c", 0, 0, 0.2599], ["Tl", "18h", 0.1579, 0.8421, 0.0694], ["S", "3a", 0, 0, 0], ["I", "9d", 0.5, 0, 0.5], ["Cl", "9e", 0.5, 0, 0]], "relaxed_in": "r²SCAN+rVV10", "starting_structure": "a calculated one from the Alexandria database"}, "ground_state": {"method": "r²SCAN+rVV10", "program": "dft", "energy_above_hull_meV_per_atom": 75, "magnetic_order": "none"}, "notes_on_the_results": {"notes": ["By Löwdin's projections, Cl's p orbital along the axis of Vzz holds 1.83 electrons, and the two across it 1.80 each on average. These counts move charge from anions to cations, so they compare only between sites with like neighbours, and to about 0.03 electron. In our tests an imbalance of under 0.2 electron followed the gradient poorly."]}, "run_times": {"this_property": ["r²SCAN+rVV10 single point with electric field gradients (15 atoms, 4×4×4 k-mesh): 44 s on 4 vCPUs (Intel Xeon).", "r²SCAN+rVV10 single point (15 atoms, 4×4×4 k-mesh): 67 s on 4 vCPUs (Intel Xeon).", "Together these used 7.4 vCPU-minutes."]}}